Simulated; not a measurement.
{"formula": "NaAgMn2Cl6", "space_group": "R3", "property": "electric field gradients and quadrupole couplings", "method": {"name": "r²SCAN+U (U = 1.7 eV on Mn)", "program": "dft", "known_error": "In our tests on 74 crystals, none a known magnet or with a U, 83 quadrupole couplings lay typically 10% from the measured ones, but small ones can be far off, and in four salts with nearly degenerate d orbitals Fe's Mössbauer splittings were mostly 1.6 to 3 times too large."}, "notes": ["The gradients are for atoms at rest. Vzz is the tensor's principal value of largest size. A coupling is the size of eQVzz/h, for the isotope's tabulated quadrupole moment Q (Stone, IAEA, INDC(NDS)-0833, 2021). A site's number counts its element's sites in the structure's order.", "The gradients are those of the magnetic state, whose order, uneven filling of the orbitals or slight distortion can give a site a gradient or an asymmetry that the structure's symmetry forbids. Where it makes a site's atoms differ, the largest is given. An NQR line leaves out the hyperfine field of that order, which would split it.", "The remaining notes are on the crystal's structure and ground state.", "In our tests on five chlorides and bromides, the gap in r²SCAN with a U was up to 1.5 eV too narrow.", "r²SCAN+U can choose the wrong magnetic order, or give one to a crystal that really has none."], "structure": {"cell": {"a": 6.692, "c": 17.576}, "sites": [["Na", "3a", 0, 0, 0], ["Ag", "3a", 0, 0, 0.4892], ["Mn", "3a", 0, 0, 0.205], ["Mn", "3a", 0, 0, 0.7015], ["Cl", "9b", 0.048, 0.3415, 0.7796], ["Cl", "9b", 0.0501, 0.7076, 0.2791]], "relaxed_in": "r²SCAN+U (U = 1.7 eV on Mn)", "starting_structure": "a calculated one from the Alexandria database"}, "values": {"sites": {"Na": {"Vzz_1e21_V_per_m2": 0.4, "asymmetry": 0.0, "isotope": "23Na", "quadrupole_coupling_size_MHz": 1.02, "highest_NQR_line_MHz": 0.508}, "Ag": {"Vzz_1e21_V_per_m2": 4.61, "asymmetry": 0.0}, "Mn1": {"Vzz_1e21_V_per_m2": 0.29, "asymmetry": 0.0, "isotope": "55Mn", "quadrupole_coupling_size_MHz": 2.34, "highest_NQR_line_MHz": 0.702}, "Mn2": {"Vzz_1e21_V_per_m2": -0.017, "asymmetry": 0.0, "isotope": "55Mn", "quadrupole_coupling_size_MHz": 0.133, "highest_NQR_line_MHz": 0.04}, "Cl1": {"Vzz_1e21_V_per_m2": -7.65, "asymmetry": 0.75, "Vzz_axis": "at 85° to its shortest bond (to Mn)", "isotope": "35Cl", "quadrupole_coupling_size_MHz": 15.1, "highest_NQR_line_MHz": 8.25}, "Cl2": {"Vzz_1e21_V_per_m2": 8.19, "asymmetry": 0.28, "Vzz_axis": "at 16° to its shortest bond (to Mn)", "isotope": "35Cl", "quadrupole_coupling_size_MHz": 16.2, "highest_NQR_line_MHz": 8.19}}}, "ground_state": {"method": "r²SCAN+U", "program": "dft", "energy_above_hull_meV_per_atom": 20, "magnetic_order": "ferrimagnetic"}, "notes_on_the_results": {"notes": ["By Löwdin's projections, Cl1's p orbital along the axis of Vzz holds 1.95 electrons, and the two across it 1.86 each on average; Cl2's p orbital along the axis of Vzz holds 1.83 electrons, and the two across it 1.93 each on average. These counts move charge from anions to cations, so they compare only between sites with like neighbours, and to about 0.03 electron. In our tests an imbalance of under 0.2 electron followed the gradient poorly.", "The remaining notes are on the crystal's structure and ground state.", "Its opposed Mn moments are equal, as in an antiferromagnet, and it counts as ferrimagnetic only because no symmetry relates their sites."]}, "run_times": {"this_property": ["r²SCAN+U single point with electric field gradients (10 atoms, 6×6×6 k-mesh, spin-polarised): 30 s on 16 vCPUs (Intel Xeon).", "r²SCAN+U single point (10 atoms, 6×6×6 k-mesh, spin-polarised): 16 s on 16 vCPUs (AMD EPYC).", "Together these used 12 vCPU-minutes."]}}